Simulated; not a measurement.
{"title": "Sb(CH₃)₃(g) → Sb(CH₃)₂* + CH₃*, at the two atoms of one dimer (bare As and bare As) on InAs(001)-β2(2×4)", "sort": "dissociative adsorption", "process": "epitaxy on InAs from the vapour, or its doping, pretreatment or contamination", "equation": "Sb(CH₃)₃(g) → Sb(CH₃)₂* + CH₃*", "surface": "InAs(001)-β2(2×4): two As dimers on top and one in a trench. It is clean. The site is the two atoms of one dimer (As and As), which are bare. That dimer is a top one. In the equation, * marks a group on the surface.", "molecules": ["trimethylantimony"], "series": [{"series": "dissociative adsorption, as the crystal changes (reaction: Sb(CH₃)₃(g) → Sb(CH₃)₂* + CH₃*; face: (001)-β2(2×4); cover of the other sites: none; at the two atoms of one dimer (bare As and bare As))", "what_changes": "the crystal", "here": "InAs"}, {"series": "dissociative adsorption, as the reaction changes (crystal: InAs; face: (001)-β2(2×4); cover of the other sites: none; at the two atoms of one dimer (bare As and bare As))", "what_changes": "the reaction", "here": "Sb(CH₃)₃(g) → Sb(CH₃)₂* + CH₃*"}, {"series": "dissociative adsorption, as the face changes (reaction: Sb(CH₃)₃(g) → Sb(CH₃)₂* + CH₃*; crystal: InAs; cover of the other sites: none)", "what_changes": "the face", "here": "(001)-β2(2×4), at the two atoms of one dimer (bare As and bare As)"}, {"series": "dissociative adsorption, as the site changes (reaction: Sb(CH₃)₃(g) → Sb(CH₃)₂* + CH₃*; crystal: InAs; face: (001)-β2(2×4); cover of the other sites: none)", "what_changes": "the site", "here": "at the two atoms of one dimer (bare As and bare As)"}], "method": {"slab": "The slab has 7 atomic layers, and was built at the bulk's r²SCAN+rVV10 lattice constants. Its lowest two layers are held, as is the underside's ending of H on three dangling bonds in four. The top's reconstruction and cover were chosen, and weren't tested against others. For this record DFT relaxed all but the 56 held atoms of the slab's 124 (In₄₄As₅₆H₂₄), in a periodic cell of 17.20 by 17.20 Å at 90° (2.96 nm²) that is 27.5 Å high.", "dft": "Plane-wave PAW DFT in our DFT code, with a cutoff of 510 eV (around which the plane waves fade out), the single k-point (0.25, 0.25), Gaussian smearing of 0.02 eV and a dipole correction. Each gas is one molecule in a box, at the same cutoff. Structures were converged on r²SCAN+rVV10's own forces, to 0.03 eV/Å unless a doubt says otherwise, by our optimiser, in which a learned potential only chooses the next point. Each energy is then a single point with a search for lower electronic states, magnetic ones included. The values in HSE06-D3(BJ), rev-vdW-DF2 and RPBE are such single points on r²SCAN+rVV10's structures, and not those methods' own minima or saddles. RPBE has no dispersion term, so can put a state that dispersion binds, as it does a large adsorbed molecule, far too high.", "search": "Paths were searched with the potential PET-MAD (PET-MAD-S 1.6, learned from r²SCAN without spin), with D3(BJ) added. From 2 choices of reacting atoms it relaxed 112 poses with the bonds half made, tried to climb from 21 of them to saddles, and drove the bonds from 26 other starts, and found 5 paths, repeats included. 2 of the lowest paths were then tried in DFT. The record gives one that runs downhill from the gas if there is one, and otherwise the lowest, preferring those without side reactions. Each saddle has a negative curvature in DFT, and was followed down on both sides. A lower path, or another reaction altogether, may exist. Any barrier between the gas and the path's start wasn't searched for in DFT.", "zero_point_terms": "They are harmonic, from the vibrations of 19 atoms at and around the reacting bonds, with all the others held. Each is for r²SCAN+rVV10's own states, and needn't suit a method whose value is between others.", "warnings": "The optimiser's points go through the program's interface for dynamics, which can warn of a trajectory's energy whenever the search jumps to an unrelated structure. A real change of electronic state at a given structure shows against its single point, and is then listed as a doubt."}, "known_errors": ["This sort of step missed our check against measurements. Against 3 measured activation energies of hydrides' and HCl's sticking on Si(001) and Ge(001), with zero-point terms added and the lowest of our mechanisms for each, r²SCAN+rVV10 was off by 0.33 eV on average (98% of their mean size), and too low in each. On the same structures the error was 0.26 eV (77%) in HSE06-D3(BJ), 0.21 eV (62%) in rev-vdW-DF2, 0.19 eV (57%) in RPBE. An apparent activation energy of sticking is only a rough measure of the saddle's energy from the gas.", "In 94 random steps of this kind, a second search with two to four times the tries found a path more than 0.1 eV lower, or one with no barrier, in 6, where barriers averaged 1.0 eV. Six slower ones hadn't ended, and neither search can find a mechanism that wasn't among its routes.", "On our structures, mostly of non-metals, VASP's single points repeated 133 of r²SCAN+rVV10's barriers to 0.008 eV on average (1% of their mean size), and 159 reaction energies to 0.012 eV (1%). A finer k-mesh moved such values by under 0.01 eV on average (under 1%), and by 0.17 eV at most.", "Energies are electronic ones, extrapolated to no smearing, with no zero-point, thermal or entropy terms and no spin–orbit coupling. They hold for this slab and coverage, and the slab's size wasn't varied for this case."], "doubts": ["Some of these results are doubtful; see the notes after them."], "reacting_bonds": {"site_and_mechanism": "Sb(CH₃)₂ goes to a surface As atom and CH₃ to the other", "bonds_to_form": ["Sb125–As6", "C126–As4"], "bonds_to_break": ["Sb125–C126"], "bonds_free_to_break_or_stay": ["As4–As6"]}, "outcome": "One saddle was found on the path. After that the atoms had to be dragged into the product's bonding, and fell out of it when they were let go, so the path's end is no minimum.", "values": [{"quantity": "barrier, for a part of the step", "definition": "The energy of the saddle less that of the adsorbed complex. The path itself starts 0.69 eV above the latter, and no barrier between those two was calculated.", "eV": {"r²SCAN+rVV10": 2.59, "HSE06-D3(BJ)": 2.8, "rev-vdW-DF2": 2.26, "RPBE": 2.18}, "agreement": "The slab's 3 methods with dispersion span 0.54 eV, or 21% of r²SCAN+rVV10's value.", "zero_point_term_to_add_eV": {"r²SCAN+rVV10": -0.05}}, {"quantity": "saddle's energy from the gas, for a part of the step", "definition": "The energy of the saddle less that of the reactants apart. It's negative where the saddle lies below the gas's level.", "eV": {"r²SCAN+rVV10": 1.52, "HSE06-D3(BJ)": 1.42, "rev-vdW-DF2": 1.39, "RPBE": 2.08}, "agreement": "The slab's 3 methods with dispersion agree on the sign, and span 0.13 eV, or 9% of r²SCAN+rVV10's value. RPBE, without dispersion, has the same sign as r²SCAN+rVV10.", "zero_point_term_to_add_eV": {"r²SCAN+rVV10": -0.01}}, {"quantity": "adsorption energy", "definition": "The energy of the adsorbed complex less that of the reactants apart. It's negative where the gas binds, before it reacts. Only places near the reacting sites were searched.", "eV": {"r²SCAN+rVV10": -1.07, "HSE06-D3(BJ)": -1.38, "rev-vdW-DF2": -0.86, "RPBE": -0.1}, "agreement": "The slab's 3 methods with dispersion agree on the sign, and span 0.52 eV, or 49% of r²SCAN+rVV10's value. RPBE, without dispersion, has the same sign as r²SCAN+rVV10.", "zero_point_term_to_add_eV": {"r²SCAN+rVV10": 0.04}}, {"quantity": "reaction energy to the lowest product found", "definition": "The same equation's energy, to the lowest product of a separate search over sites and conformers, which was built by rule and relaxed by DFT. No path to that product was calculated. This case's series take this value. Its route or site, before it relaxed: Sb(CH₃)₂ goes to a surface As atom and CH₃ to the other. In it As4 is bonded to C126, In14 and In13; As6 is bonded to In17, Sb125 and In16; Sb125 is bonded to C134, C130, As6 and As8; C126 is bonded to H128, H129, H127 and As4.", "eV": {"r²SCAN+rVV10": -1.01, "HSE06-D3(BJ)": -1.36, "rev-vdW-DF2": -0.78, "RPBE": 0.21}, "agreement": "The slab's 3 methods with dispersion agree on the sign, and span 0.58 eV, or 57% of r²SCAN+rVV10's value. RPBE, without dispersion, has the opposite sign to r²SCAN+rVV10."}], "notes": ["Where two minima follow each other on the path, the saddle between them wasn't located. They can differ in conformation or in bonding.", "No rate is given, since the barrier or the vibrations that were calculated don't support one."], "states": {"about": "All of these are r²SCAN+rVV10's, unless a key names another method. An atom's number is its place in the cell, and a bonded neighbour is any atom within about 1.3 times the sum of the covalent radii, which at a saddle can be a mere contact. Energies count from the surface before the step, with any arriving gas far away. An imaginary wavenumber is from DFT's curvature along a direction that the optimiser's model gave, so its size is a lower limit. Bader's charges are left out where their basins were doubtful, and on a slab with covalent bonds between like atoms, where their signs can mislead. Löwdin's are on another scale, and are too positive by the electrons that their orbitals miss, as their mean shows. A slab's gap and edges are those of the whole thin slab at its k-points, surface states and underside included, so they aren't the material's own. Those points omit Γ, so they can overstate even the slab's gap, and serve only to compare states. Where a molecule has no bound empty level, its LUMO is a state of its box. The dipole is the whole cell's, and is positive where its positive end is on top.", "in_order": [{"state": "the surface before the step", "is": "a minimum", "lengths_Å": {"As4–As6": 2.48}, "bonded_neighbours_Å": {"As4": "As6 2.48, In14 2.59, In13 2.71", "As6": "As4 2.48, In17 2.59, In16 2.72"}, "loewdin_charges_e": {"As4": -0.12, "As6": -0.12, "mean of all atoms": 0.03}, "gap_eV": {"r²SCAN+rVV10": 1.1, "HSE06-D3(BJ)": 1.47}, "band_edges_from_the_vacuum_eV": {"r²SCAN+rVV10": {"highest_filled": -5.26, "lowest_empty": -4.15}, "HSE06-D3(BJ)": {"highest_filled": -5.45, "lowest_empty": -3.98}}, "dipole_e_Å": -0.65}, {"state": "the arriving gas", "is": "a molecule of SbC₃H₉", "lengths_Å": {"Sb125–C126": 2.16}, "bonded_neighbours_Å": {"Sb125": "C134 2.16, C130 2.16, C126 2.16", "C126": "H129 1.09, H127 1.09, H128 1.09, Sb125 2.16"}, "loewdin_charges_e": {"Sb125": 0.75, "C126": -0.71, "mean of all atoms": 0.03}, "homo_lumo_gap_eV": {"r²SCAN+rVV10": 5.38, "HSE06-D3(BJ)": 5.57}}, {"state": "the adsorbed complex", "is": "a minimum off the path, the lowest that was found with the gas whole, which may lie at another site", "energy_eV": -1.07, "lengths_Å": {"Sb125–C126": 2.14, "Sb125–In14": 2.97, "H129–As32": 2.99}, "bonded_neighbours_Å": {"In14": "As31 2.63, As4 2.63, As27 2.67, Sb125 2.97", "As32": "As36 2.50, In48 2.66, In45 2.66", "Sb125": "C134 2.14, C130 2.14, C126 2.14, In14 2.97", "C126": "H129 1.09, H128 1.09, H127 1.09, Sb125 2.14", "H129": "C126 1.09"}, "loewdin_charges_e": {"In14": 0.18, "As32": -0.2, "Sb125": 1.01, "C126": -0.69, "H129": 0.2, "mean of all atoms": 0.03}, "gap_eV": {"r²SCAN+rVV10": 1.12, "HSE06-D3(BJ)": 1.49}, "dipole_e_Å": -0.2, "other_bonds_since_the_reactants": "In14–Sb125 formed"}, {"state": "the path's start", "is": "a minimum", "energy_eV": -0.38, "lengths_Å": {"Sb125–As6": 4.13, "C126–As4": 4.36, "Sb125–C126": 2.17, "As4–As6": 2.49}}, {"state": "the saddle", "is": "a saddle", "energy_eV": 1.52, "lengths_Å": {"Sb125–As6": 3.97, "C126–As4": 2.43, "Sb125–C126": 2.6, "As4–As6": 2.47}, "angles_deg": {"C126–Sb125–As6": 58, "As4–As6–Sb125": 44, "Sb125–C126–As4": 67, "As6–As4–C126": 88}, "imaginary_wavenumber_per_cm": 283, "bonded_neighbours_Å": {"As4": "C126 2.43, As6 2.47, Sb125 2.77, In14 2.83, In13 3.18", "As6": "As4 2.47, In17 2.57, In16 2.69", "Sb125": "C130 2.16, C134 2.19, C126 2.60, As4 2.77", "C126": "H127 1.09, H129 1.09, H128 1.09, As4 2.43, Sb125 2.60"}, "loewdin_charges_e": {"As4": 0.04, "As6": -0.18, "Sb125": 0.85, "C126": -0.65, "mean of all atoms": 0.03}, "gap_eV": {"r²SCAN+rVV10": 1.08, "HSE06-D3(BJ)": 1.39}, "dipole_e_Å": 0.16, "other_bonds_since_the_reactants": "In13–In14 formed"}, {"state": "intermediate 1", "is": "a minimum", "energy_eV": -0.41, "lengths_Å": {"Sb125–As6": 3.96, "C126–As4": 1.98, "Sb125–C126": 3.71, "As4–As6": 2.45}, "other_bonds_since_the_reactants": "As4–Sb125 and In13–In14 formed, and As4–In13 parted"}, {"state": "the path's end", "is": "no minimum, but the point to which the atoms were dragged", "energy_eV": -0.13, "lengths_Å": {"Sb125–As6": 3.18, "C126–As4": 1.97, "Sb125–C126": 3.72, "As4–As6": 2.44}, "other_bonds_since_the_reactants": "As4–Sb125 and In13–In14 formed, and As4–In13 parted"}]}, "structures": {"about": "Positions in Å of the reacting groups and the atoms that hold them, with the vacuum along +z. The slab is periodic in its plane, so two bonded atoms may be printed a cell apart. The minima and saddles are r²SCAN+rVV10's.", "the path's start": "As4 8.66 7.35 16.24; As6 8.65 9.83 16.27; In13 6.55 6.69 14.67; In14 10.21 6.61 14.29; In16 6.55 10.50 14.68; In17 10.19 10.58 14.33; Sb125 6.51 7.57 18.98; C126 8.01 7.65 20.55; H127 9.00 7.54 20.10; H128 7.95 8.61 21.06; H129 7.83 6.84 21.25; C130 6.63 5.43 18.76; H131 6.32 4.95 19.69; H132 5.98 5.09 17.95; H133 7.66 5.15 18.53; C134 4.81 7.53 20.33; H135 4.64 8.52 20.74; H136 3.93 7.22 19.78; H137 5.01 6.82 21.14", "the saddle": "As4 8.76 7.93 16.64; As6 8.68 10.38 16.30; In13 6.71 6.68 14.55; In14 9.75 6.56 14.37; In16 6.56 10.59 14.66; In17 10.27 10.64 14.29; Sb125 6.97 7.76 18.74; C126 9.50 8.35 18.91; H127 10.37 8.72 18.40; H128 9.13 9.13 19.57; H129 9.74 7.43 19.44; C130 7.14 5.62 18.53; H131 6.46 5.15 19.24; H132 6.88 5.31 17.52; H133 8.16 5.32 18.76; C134 7.28 7.59 20.90; H135 7.47 8.57 21.34; H136 6.36 7.19 21.31; H137 8.11 6.92 21.13"}, "notes_on_the_results": {"doubts": ["In the adsorbed complex the molecule is bonded to In14, outside the named site. So a value that counts from or to that complex isn't this site's own.", "The path's start lies 0.69 eV above the adsorbed complex. No path up to it was converged, so a higher saddle may lie there. Or a much easier way may start from that complex."]}, "run_times": ["relaxations with the learned potential PET-MAD and D3(BJ) (124 atoms): 26 s on 8 vCPUs (AMD EPYC).", "search for the step's paths with the learned potential PET-MAD and D3(BJ) (137 atoms): 12,756 s on 16 vCPUs (AMD EPYC).", "r²SCAN+rVV10 relaxation in our DFT code, with the learned potential PET-MAD choosing the steps, 9 runs (124 to 137 atoms): 107 to 1,799 s each on 16 vCPUs (AMD EPYC, Intel Xeon).", "r²SCAN+rVV10 single point in our DFT code, with a search for lower electronic states, 11 runs (124 to 137 atoms): 218 to 1,799 s each on 16 vCPUs (AMD EPYC, Intel Xeon, Intel Xeon 6975P-C).", "r²SCAN+rVV10 relaxation of a molecule in our DFT code, with the learned potential PET-MAD choosing the steps (13 atoms): 42 s on 8 vCPUs (AMD EPYC).", "r²SCAN+rVV10 single point of a molecule in our DFT code, with a search for lower electronic states (13 atoms): 45 s on 8 vCPUs (AMD EPYC).", "r²SCAN+rVV10 search for saddles and their ends in our DFT code, with the learned potential PET-MAD choosing the steps (137 atoms): 16,168 s on 16 vCPUs (Intel Xeon).", "search for the lowest product with the learned potential PET-MAD and D3(BJ) (137 atoms): 349 s on 16 vCPUs (Intel Xeon).", "a run of our DFT code that needed more memory, 2 runs (137 atoms): 278 to 931 s each on 16 vCPUs (AMD EPYC, Intel Xeon).", "r²SCAN+rVV10 single point in our DFT code, with a search for lower electronic states, 2 runs (137 atoms): 211 to 243 s each on 32 vCPUs (AMD EPYC, Intel Xeon 6975P-C).", "rev-vdW-DF2 single point in our DFT code, with a search for lower electronic states, 2 runs (124 to 137 atoms): 139 to 653 s each on 16 vCPUs (AMD EPYC, Intel Xeon).", "RPBE single point in our DFT code, with a search for lower electronic states, 2 runs (124 to 137 atoms): 146 to 364 s each on 16 vCPUs (AMD EPYC).", "HSE06-D3(BJ) single point in our DFT code, with a search for lower electronic states (137 atoms): 48 s on one H100.", "rev-vdW-DF2 single point of a molecule in our DFT code, with a search for lower electronic states (13 atoms): 38 s on 8 vCPUs (Intel Xeon).", "RPBE single point of a molecule in our DFT code, with a search for lower electronic states (13 atoms): 15 s on 8 vCPUs (Intel Xeon).", "HSE06-D3(BJ) single point of a molecule in our DFT code, with a search for lower electronic states (13 atoms): 32 s on 8 vCPUs (Intel Xeon).", "HSE06-D3(BJ) single point in our DFT code, with a search for lower electronic states (124 atoms): 46 s on one H200.", "rev-vdW-DF2 single points on 2 structures in our DFT code, with a search for lower electronic states (137 atoms): 1,351 s on 16 vCPUs (Intel Xeon).", "RPBE single points on 2 structures in our DFT code, with a search for lower electronic states (137 atoms): 389 s on 16 vCPUs (AMD EPYC).", "HSE06-D3(BJ) single points on 2 structures in our DFT code, with a search for lower electronic states (137 atoms): 97 s on one H100.", "r²SCAN+rVV10 force constants by finite differences in our DFT code, 3 runs (124 to 137 atoms): 924 to 4,388 s each on 16 vCPUs (AMD EPYC).", "r²SCAN+rVV10 force constants by finite differences in our DFT code (13 atoms): 447 s on 8 vCPUs (AMD EPYC 9755)."]}